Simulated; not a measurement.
{"material": "amorphous Si₂₄Ge₁₆S₄₄Se₁₆", "nominal_atomic_percent": {"Ge": 16.0, "S": 44.0, "Se": 16.0, "Si": 24.0}, "how_its_cells_were_made": "A learned potential (a NEP) cooled 6 melts of about 100 atoms (starting temperature 1200 K) at 0.7 K/ps, under 0.3 GPa, and another, PET-MAD, annealed them. VASP, in r²SCAN+rVV10 without spin, then relaxed each glass's atoms and volume at 0 K. The melts were cooled under a load, which was chosen to bring six trial glasses near their measured densities. So fast a quench leaves more disorder than a real glass has, and the composition may really crystallise or unmix.", "cells": 6, "density": {"method": "The volume that VASP's r²SCAN+rVV10 gave after the learned potential's quench.", "known_error": "It was about 4% under the measured density in 32 chalcogenide glasses and films.", "g_per_cm3": 2.75}, "thermal_conductivity": {"method": "Calculated by the harmonic theory of Allen and Feldman, in r²SCAN+rVV10 without spin, by our plane-wave PAW DFT code. That relaxed each cell's atoms again at its volume, to 0.003 eV/Å, and found its force constants by perturbation theory, at 300 eV and Γ. They were interpolated to 4×4×4 wavevectors, with the long-ranged forces of the Born charges. Those forces are left out in cell 1, where the filled and empty levels at that k-point, which may be a defect's, lie within 0.5 eV, and the levels there are smeared by 0.05 eV. A mode's diffusivity sums its couplings to the others by the heat flux, and we gave that sum's delta function a Gaussian's standard deviation of 0.64 to 0.66 meV, which is four spacings of the lower half of the modes. The modes have Bose–Einstein statistics, and the structure is frozen at every temperature. Anharmonicity, the long free paths of sound waves, any electrons' heat and a film's interfaces are left out.", "known_error": "It usually reads low, and it failed its check on changes. For about 35 chalcogenide glasses and films at room temperature, it gave a median of about 0.75 of the measured value, and 0.6 to 1.15 for eight in ten. Most bulk selenides read about 0.7, as did Ge₂Sb₂Te₅, the best-measured film, while one laboratory's films and two Te-rich glasses mostly read high. It followed the changes among bulk Ge–Ga–Se glasses, but among like tellurides it did worse than assuming none. Other temperatures are unchecked, and many such glasses soften or crystallise below 600 K.", "numerical_tests": "In tests on about ten chalcogenide cells, another k-point moved the value at 300 K by up to 4%, and the recommended 500 eV by about 1% at most. Leaving out the Born charges' forces lowered it by 2 to 6%. VASP's force constants, with our own sum, gave 7% more in one cell. Twice the atoms moved GeSe₂'s by −1 ± 3%.", "cautions": ["Some of these results are doubtful; see the notes after them."], "at_300_k_w_per_m_k": 0.198, "its_standard_error_over_the_cells": 0.006, "by_cell_at_300_k_w_per_m_k": {"1": 0.207, "2": 0.211, "3": 0.194, "4": 0.208, "5": 0.171, "6": 0.196}, "thermal_diffusivity_at_300_k_mm2_per_s": 0.151, "by_temperature_w_per_m_k": {"100 K": 0.159, "150 K": 0.177, "200 K": 0.187, "250 K": 0.194, "300 K": 0.198, "400 K": 0.203, "500 K": 0.205, "600 K": 0.206}, "notes_on_the_results": {"cautions": ["In cell 3, some interpolated modes away from Γ are imaginary, and are left out."]}}, "minimum_thermal_conductivity": {"method": "Cahill and Pohl's formula, for comparison, with the speeds of sound from Voigt's averages of VASP's r²SCAN+rVV10 elastic constants. For those a learned potential proposed how the ions follow a strain.", "known_error": "It reads high. For about 35 chalcogenides, the value at 300 K was a median 1.3 times the measured one, and 1.1 to 2.1 for eight in ten. Such cells' Young's moduli average about 14% under the measured ones, so the speeds are probably a little low.", "longitudinal_and_transverse_speeds_km_per_s": [2.79, 1.45], "at_300_k_w_per_m_k": 0.34, "at_high_temperature_w_per_m_k": 0.35}, "thermodynamics": {"method": "Our harmonic sums over the same r²SCAN+rVV10 modes of our DFT code, at constant volume.", "known_error": "They weren't checked against measurements. They leave out anharmonicity, expansion, the glass transition and the configurational entropy.", "heat_capacity_j_per_g_k": {"100 K": 0.275, "150 K": 0.358, "200 K": 0.414, "250 K": 0.451, "300 K": 0.476, "400 K": 0.506, "500 K": 0.521, "600 K": 0.53}, "vibrational_entropy_at_300_k_j_per_k_and_mole_of_atoms": 30.3, "zero_point_energy_mev_per_atom": 45.9}, "vibrations": {"method": "Our sums over the same harmonic r²SCAN+rVV10 modes and Allen–Feldman diffusivities of our DFT code, with the cells pooled. A participation ratio is 1 where all atoms share a mode's energy equally.", "known_error": "They weren't checked against measurements. In four cells of various glasses, VASP's wavenumbers agreed within about 5 cm⁻¹ (root mean square). So small a cell describes the lowest band poorly, and overstates a localised mode's participation ratio.", "columns": ["per cent of the modes", "their mean diffusivity in mm²/s", "per cent of the conductivity at 300 K", "their mean participation ratio at Γ", "per cent of the infrared intensity at Γ, by the Born charges of cells 2, 3, 4, 5 and 6"], "by_wavenumber_per_cm": {"0 to 50": [8.7, 0.44, 29.4, 0.35, 0.4], "50 to 100": [14.7, 0.264, 29.6, 0.37, 1.4], "100 to 150": [14.3, 0.164, 17.6, 0.39, 2.3], "150 to 200": [13.2, 0.113, 10.8, 0.33, 4.1], "200 to 250": [8.8, 0.064, 4.0, 0.22, 3.6], "250 to 300": [6.5, 0.032, 1.4, 0.12, 4.9], "300 to 350": [5.8, 0.027, 1.0, 0.11, 7.2], "350 to 400": [4.9, 0.019, 0.5, 0.09, 6.0], "400 to 450": [5.6, 0.022, 0.7, 0.09, 12.9], "450 to 500": [5.0, 0.086, 2.2, 0.12, 29.1], "500 to 550": [5.1, 0.071, 1.7, 0.12, 14.1], "550 to 600": [5.9, 0.049, 1.2, 0.11, 12.3], "600 to 650": [1.6, 0.015, 0.1, 0.06, 1.4]}}, "dielectric_response": {"method": "Perturbation theory in r²SCAN+rVV10 by our DFT code, on one shifted k-point, with the ions' part from the harmonic modes at Γ. One soft mode can dominate that part in a cell, so these are medians over cells 2, 3, 4, 5 and 6.", "known_error": "These weren't checked against measurements, and defect levels in a quenched cell's gap can inflate them. In 99 chalcogenide cells the electronic constant was a median 6% above that of a method in VASP, and the static one 9%.", "electronic_dielectric_constant": 5.24, "static_dielectric_constant": 8.53, "mean_born_charges_e": {"Ge": 1.58, "S": -1.42, "Se": -1.31, "Si": 2.42}}, "run_times": ["r²SCAN+rVV10 relaxation, perturbation theory and Allen–Feldman sums in our DFT code (100 atoms): 573 s on 16 vCPUs (AMD EPYC).", "r²SCAN+rVV10 relaxation, perturbation theory with a field and Allen–Feldman sums in our DFT code, 5 runs (100 atoms): 470 to 710 s each on 16 vCPUs (AMD EPYC, Intel Xeon)."]}